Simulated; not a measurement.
{"formula": "MnNiZn6", "space_group": "P4/mmm", "property": "relaxed structure and formation energy", "method": {"name": "r²SCAN", "program": "dft", "known_error": "On magnetic metals in our tests, it missed measured formation enthalpies by 0.08 eV per atom and volumes by 2% on average. Its competing phases and elements may have used any of our builds. Put on one zero, their energies agreed within 0.13 meV per atom in nine of ten, but about one magnetic run in fifty ended in another state."}, "notes": ["A learned potential took the relaxation's first steps, and DFT finished it. No distortion of lower symmetry was looked for, except any that an order of spins or orbitals brings, so the crystal may be unstable against one.", "The hull is built from a list of measured and predicted phases of these elements, in the same method. Most of those were relaxed by a learned potential and then loosely by DFT, which in a few left the potential's cell as it was.", "In our tests the cohesive energies of 22 transition metals missed by 0.4 eV per atom on average, and a compound carries its elements' errors in proportion.", "The states at the Fermi level are averaged over about 0.1 eV.", "A label such as Zn1 counts that element's sites, in the structure's order.", "The formation energy is relative to antiferromagnetic δ-Mn (lower in r²SCAN than its usual form), ferromagnetic fcc Ni and hcp Zn.", "Our list of phases has no other structure of this formula, so none was compared.", "r²SCAN can give a metal moments that are too large, or that the real one lacks, and can choose the wrong order."], "values": {"formation_energy_eV_per_atom": -0.131, "energy_above_hull_meV_per_atom": 27, "cohesive_energy_eV_per_atom": 2.22, "band_gap_eV": 0.0, "states_at_fermi_level_per_eV_per_atom": 0.36, "unenhanced_sommerfeld_coefficient_mJ_per_K2_per_mol_of_atoms": 0.85, "density_g_per_cm3": 7.95, "volume_Å3_per_atom": 13.21, "magnetic_order": "antiferromagnetic", "kind_of_order_is_decided_in_this_method": true, "net_moment_μB_per_formula_unit": 0.0, "dimensions_of_bonding": 3, "is_polar": false, "nearest_neighbours_Å": {"Zn–Zn": 2.59, "Ni–Zn": 2.62, "Mn–Zn": 2.66}, "neighbours": {"Mn": "12 Zn (4 at 2.66 and 8 at 2.68 Å) [cuboctahedron]", "Ni": "12 Zn (8 at 2.62 and 4 at 2.66 Å) [cuboctahedron]", "Zn1": "8 Zn at 2.65 Å, 2 Mn at 2.66 Å and 2 Ni at 2.66 Å [cuboctahedron]", "Zn2": "8 Zn (2 at 2.59, 4 at 2.65 and 2 at 2.73 Å), 2 Ni at 2.62 Å and 2 Mn at 2.68 Å [cuboctahedron]"}, "shortest_distances_of_other_pairs_Å": {"Mn–Mn": 3.73, "Ni–Ni": 3.73, "Mn–Ni": 3.76}, "lowest_mixture_of_other_formulas": [{"formula": "Ni2Zn11", "space_group": "I-43m", "share_of_atoms": 0.627, "formation_energy_eV_per_atom": -0.168, "structure_is_from": "the Materials Project"}, {"formula": "MnZn", "space_group": "Pm-3m", "share_of_atoms": 0.25, "formation_energy_eV_per_atom": -0.111, "structure_is_from": "the Materials Project"}, {"formula": "Ni16Zn53", "space_group": "Cmce", "share_of_atoms": 0.123, "formation_energy_eV_per_atom": -0.201, "structure_is_from": "the Materials Project"}], "energy_above_that_mixture_meV_per_atom": 27}, "structure": {"cell": {"a": 5.32, "c": 3.734}, "sites": [["Mn", "1a", 0, 0, 0], ["Ni", "1c", 0.5, 0.5, 0], ["Zn", "2f", 0, 0.5, 0], ["Zn", "4k", 0.2564, 0.2564, 0.5]], "relaxed_in": "r²SCAN", "before_relaxation": {"source": "a calculated one from the Alexandria database", "space_group": "P4/mmm", "cell": {"a": 5.345, "c": 3.804}, "sites": [["Mn", "1a", 0, 0, 0], ["Ni", "1c", 0.5, 0.5, 0], ["Zn", "2f", 0, 0.5, 0], ["Zn", "4k", 0.2529, 0.2529, 0.5]]}}, "run_times": {"relaxation_and_ground_state": ["The learned potential PET-OMat, first guess at the structure, which DFT may not use (8 atoms): 9 s on 4 vCPUs (AMD EPYC).", "r²SCAN single point, 10 runs (spin-polarised): from 6 s (8 atoms, 90 k-points) to 24 s (8 atoms, 1,024 k-points) on 4 vCPUs, summing to 2.4 min.", "r²SCAN single point, 6 runs (spin-polarised): from 10 s (16 atoms, 192 k-points, light settings) to 25 s (16 atoms, 8×8×8 k-mesh) on 16 vCPUs, summing to 87 s.", "r²SCAN relaxation, 4 runs (spin-polarised): from 10 s (8 atoms, 350 k-points, 6 steps) to 41 s (16 atoms, 8×8×8 k-mesh, 5 steps) on 16 vCPUs, summing to 1.7 min.", "r²SCAN single point with band energies (16 atoms, 8×8×8 k-mesh, bands at 106 k-points, spin-polarised): 26 s on 16 vCPUs (Intel Xeon).", "Together these used 67 vCPU-minutes."]}}